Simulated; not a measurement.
{"formula": "HfRhPt", "space_group": "P6_3/mmc", "property": "Bader charges", "method": {"name": "r²SCAN, with Bader's analysis of the density", "program": "our DFT code", "known_error": "In our tests on over 100 crystals, our DFT code's and VASP's mean charges of an element differed by 0.01 e in the median, and by about 0.3 e at most, in perchlorates, where our DFT code's match a calculation with all the electrons."}, "notes": ["A Bader charge is not an oxidation state: in a salt it's usually smaller, and in an alloy it also counts how the atoms share the space.", "Our own script averages the atoms' charges, and gives any maximum of the density on a bond between two like atoms of a non-metal or metalloid to those atoms.", "Electrons between the atoms, as in an electride, count as an atom's unless the density has a maximum there.", "The values leave out spin–orbit coupling."], "values": {"mean_charges_e": {"Hf": 1.85, "Rh": -0.88, "Pt": -0.96}, "mean_basin_volumes_Å3": {"Hf": 12.0, "Rh": 17.4, "Pt": 19.4}}, "structure": {"cell": {"a": 4.525, "c": 5.504}, "sites": [["Hf", "2c", "1/3", "2/3", 0.25], ["Rh", "2d", "1/3", "2/3", 0.75], ["Pt", "2a", 0, 0, 0]], "relaxed_in": "r²SCAN", "starting_structure": "a calculated one from the Alexandria database"}, "ground_state": {"method": "r²SCAN", "program": "our DFT code", "energy_above_hull_meV_per_atom": 65, "magnetic_order": "none"}, "run_times": {"this_property": ["Our DFT code, r²SCAN single point with Bader charges (6 atoms, 1,089 k-points): 16 s on 4 vCPUs (AMD EPYC)."]}}